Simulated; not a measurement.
{"formula": "Cs3HSe2O8", "space_group": "C2/m", "property": "Seebeck coefficient against doping and temperature", "of": {"carriers": "holes"}, "method": {"name": "Boltzmann equation at a constant relaxation time, on HSE06's bands with spin–orbit coupling, as our own script fitted them to its levels and r²SCAN's", "program": "The DFT code and BoltzTraP2 26.3.1", "known_error": "In our only tests with gaps over 1 eV in r²SCAN, on three oxides and TiCoSb, whose gaps reach 2.2 eV, it fell short of all 14 measured coefficients, typically by a third."}, "notes": ["BoltzTraP2 interpolated the bands from 162 k-points that symmetry leaves distinct, and misses further points near the edges by about 1 meV.", "Each mass is that of one parabolic band with as many holes and the same conductivity or Seebeck coefficient.", "The values without an axis are for grains of all orientations side by side. In so low a symmetry the axes are the conductivity's principal ones, which are found anew at each doping and temperature.", "While one sign of carrier conducts, the coefficient depends on how the relaxation time changes with energy, and not on its length. The second set of values has scattering in proportion to the density of states, which in doped crystals missed measurements by more, nearly always falling short, and sometimes had the wrong sign.", "Doping only moves the Fermi level in the static crystal's bands, which is crude at 10²¹ per cm³. Phonon drag and polarons are left out, and whether the crystal can be so doped or so heated isn't calculated.", "The remaining notes are on the crystal's structure and ground state.", "The gap in r²SCAN is typically 20 to 30% too narrow, by our tests."], "caution": "Some of these results are doubtful; see the notes after them.", "values": {"net_doping_per_cm3": [1e+18, 1e+19, 1e+20, 1e+21], "seebeck_coefficient_microvolt_per_K": {"300 K": [783, 585, 387, 190], "600 K": [847, 649, 451, 253], "900 K": [882, 684, 486, 288]}, "seebeck_coefficient_with_scattering_by_density_of_states_microvolt_per_K": {"300 K": [744, 546, 348, 153], "600 K": [838, 639, 441, 247], "900 K": [904, 706, 508, 313]}, "seebeck_coefficient_by_axis_microvolt_per_K": {"best conducting": {"300 K": [774, 576, 377, 179], "600 K": [837, 638, 440, 242], "900 K": [877, 679, 480, 282]}, "second": {"300 K": [772, 574, 375, 180], "600 K": [844, 646, 447, 250], "900 K": [877, 679, 480, 282]}, "third": {"300 K": [849, 651, 452, 251], "600 K": [881, 682, 484, 284], "900 K": [901, 703, 504, 305]}}, "conductivity_over_relaxation_time_1e18_per_ohm_m_s": {"300 K": [0.0023, 0.023, 0.22, 2.0], "600 K": [0.0012, 0.012, 0.12, 1.1], "900 K": [0.00081, 0.0081, 0.081, 0.78]}, "conductivity_over_relaxation_time_by_axis_1e18_per_ohm_m_s": {"best conducting": {"300 K": [0.0042, 0.042, 0.41, 3.6], "600 K": [0.002, 0.02, 0.2, 1.8], "900 K": [0.0013, 0.013, 0.13, 1.2]}, "second": {"300 K": [0.0017, 0.017, 0.17, 1.5], "600 K": [0.00085, 0.0085, 0.085, 0.79], "900 K": [0.00057, 0.0057, 0.057, 0.55]}, "third": {"300 K": [0.00091, 0.0091, 0.091, 0.92], "600 K": [0.00071, 0.0071, 0.071, 0.69], "900 K": [0.00055, 0.0055, 0.055, 0.54]}}, "fermi_level_below_the_valence_band_top_eV": {"300 K": [-0.19, -0.13, -0.07, -0.01], "600 K": [-0.44, -0.32, -0.2, -0.07], "900 K": [-0.69, -0.51, -0.34, -0.15]}, "conductivity_mass_in_electron_masses": {"300 K": [12, 12, 13, 14], "600 K": [24, 24, 24, 26], "900 K": [35, 35, 35, 36]}, "seebeck_mass_in_electron_masses": {"300 K": [9.4, 9.4, 9.4, 8.8], "600 K": [7.7, 7.7, 7.7, 7.5], "900 K": [6.8, 6.8, 6.8, 6.6]}, "highest_power_factor_over_relaxation_time_1e10_W_per_m_K2_s": {"300 K": 7.2, "600 K": 7.0, "900 K": 6.4}, "doping_at_that_power_factor_per_cm3": {"300 K": 1e+21, "600 K": 1e+21, "900 K": 1e+21}, "seebeck_coefficient_at_that_power_factor_microvolt_per_K": {"300 K": 193, "600 K": 253, "900 K": 288}, "gap_of_these_bands_eV": 6.06}, "structure": {"cell": {"a": 10.932, "b": 6.382, "c": 8.458, "beta": 112.09}, "sites": [["Cs", "2a", 0, 0, 0], ["Cs", "4i", 0.1973, 0, 0.609], ["H", "2b", 0, 0.5, 0], ["Se", "4i", 0.4301, 0, 0.2358], ["O", "4i", 0.2893, 0, 0.2608], ["O", "4i", 0.3961, 0, 0.0214], ["O", "8j", 0.0165, 0.2875, 0.3112]], "relaxed_in": "r²SCAN", "starting_structure": "a calculated one from the Materials Project"}, "ground_state": {"method": "r²SCAN", "program": "dft", "energy_above_hull_meV_per_atom": 0, "magnetic_order": "none"}, "notes_on_the_results": {"notes": ["The holes are so heavy that they may hop rather than move in bands, which the calculation assumes.", "The bands are r²SCAN's, corrected by a fit to HSE06's own levels at 38 k-points. Near the edges the fit misses a point that is left out of it by about 4 meV, on average.", "The bands have a gap of 6.06 eV, against a gap of 4.84 eV in r²SCAN with spin–orbit coupling.", "Within 0.3 eV of their top, the valence bands have maxima at the zone-boundary point k = (0.5, 0.5, 0) (one valley), at Γ (one valley, 0.02 eV lower), at the zone-boundary point k = (1, 0, −0.5) (one valley, 0.08 eV lower), at the zone-boundary point k = (0, 0, 0.5) (one valley, shared by 2 bands, 0.10 eV lower) and further off at other points. Here k is in the reciprocal axes of the conventional cell. Valleys with a barrier of under 15 meV between them count as one.", "The highest power factor is sought among the dopings of 10¹⁷ to 10²¹ per cm³ that give the coefficient the carriers' own sign, and leave the Fermi level within 0.5 eV of the gap. At 600 and 900 K it is still rising at one of those limits."]}, "run_times": {"this_property": ["r²SCAN+SOC single point with band energies, 5 runs (14 atoms, 30 k-points): from 10 s (bands at 6 k-points) to 54 s (bands at 108 k-points) on 16 vCPUs (Intel Xeon), summing to 2.1 min.", "Gaussian-process model of a hybrid's correction to the bands, 3 runs: 1 to 2 s each on 4 vCPUs (AMD EPYC), summing to 4 s.", "HSE06+SOC single point with band energies, 2 runs (14 atoms, 15 k-points, light settings): 1.7 min (bands at 14 k-points) and 1.9 min (bands at 18 k-points) on 16 vCPUs (Intel Xeon).", "BoltzTraP2, band interpolation and Boltzmann transport (14 atoms, 14 bands, 162 irreducible k-points): 6 s on 4 vCPUs (AMD EPYC).", "BoltzTraP2, band interpolation and search for valleys (14 atoms, 14 bands, 162 irreducible k-points): 3 s on 4 vCPUs (AMD EPYC).", "Together these used 92 vCPU-minutes."]}}